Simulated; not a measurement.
{"formula": "Nb12O29", "space_group": "C2/m", "property": "surface energy and work function", "of": {"face": "(0 0 1)", "termination": "2 O, with O at 0.20 Å, 2 O at 0.38 Å and 3 Nb at 0.59 Å beneath it as cut"}, "method": {"name": "r²SCAN on a slab", "program": "dft", "known_error": "In our r²SCAN tests on four faces of Fe and Ni, work functions were 0.25 to 1.0 eV too low, and Fe's mean surface energy matched measurement; other magnets' are untested."}, "notes": ["The slab was started in the crystal's magnetic order, and no other was tried at the face.", "The surface stress is rough: in our test on one face of a metal, it went from 0.8 to 1.9 N/m with the mesh and the thickness.", "The cut breaks 15.1 Nb–O (2.30 to 2.46 Å) bonds per nm², for the two new faces together.", "The slab is bare and stoichiometric. A learned potential (PET-OMat) chose its cut and starting positions, from which r²SCAN relaxed it. A reconstruction may have been missed, and no other thickness was tried.", "The remaining notes are on the crystal's structure and ground state.", "Without a U, r²SCAN can turn an insulating oxide or halide with moments into a metal.", "r²SCAN can give a metal moments that are too large, or that the real one lacks, and can choose the wrong order."], "caution": "The crystal's structure or ground state is in some doubt; see the notes after the results.", "structure": {"cell": {"a": 20.845, "b": 3.812, "c": 15.786, "beta": 113.1}, "sites": [["Nb", "4i", 0.0386, 0, 0.1305], ["Nb", "4i", 0.0669, 0, 0.6016], ["Nb", "4i", 0.1191, 0, 0.4032], ["Nb", "4i", 0.1447, 0, 0.871], ["Nb", "4i", 0.2228, 0, 0.1324], ["Nb", "4i", 0.3011, 0, 0.4002], ["O", "2a", 0, 0, 0], ["O", "4i", 0.031, 0, 0.4385], ["O", "4i", 0.0567, 0, 0.8672], ["O", "4i", 0.0771, 0, 0.2831], ["O", "4i", 0.0992, 0, 0.7235], ["O", "4i", 0.1377, 0, 0.1385], ["O", "4i", 0.1659, 0, 0.5729], ["O", "4i", 0.1895, 0, 0.0013], ["O", "4i", 0.2184, 0, 0.4163], ["O", "4i", 0.249, 0, 0.8586], ["O", "4i", 0.2704, 0, 0.2776], ["O", "4i", 0.3336, 0, 0.1396], ["O", "4i", 0.3664, 0, 0.5563], ["O", "4i", 0.4131, 0, 0.413], ["O", "4i", 0.4547, 0, 0.8508]], "relaxed_in": "r²SCAN", "starting_structure": "a calculated one from the Materials Project", "slab": {"atoms": 41, "thickness_A": 14.5, "surface_cell": {"a": 3.81, "b": 10.6, "gamma": 100.4}}}, "values": {"surface_energy_J_per_m2": 0.58, "work_function_eV": 3.27, "tensile_surface_stress_averaged_over_directions_N_per_m": 2.7, "outer_atoms_move_out_from_slab_middle_A": {"O": -0.1}}, "ground_state": {"method": "r²SCAN", "program": "dft", "energy_above_hull_meV_per_atom": 0, "magnetic_order": "ferromagnetic", "kind_of_order_is_decided_in_this_method": false}, "notes_on_the_results": {"notes": ["The remaining notes are on the crystal's structure and ground state.", "The magnetic order is undecided, since the lowest states are too close to rank with confidence.", "The ground state's Fermi level lies about 0.7 eV above a gap of about 2.2 eV, with 2 electrons between them for every 41 atoms."]}, "run_times": {"this_property": ["The learned potential PET-OMat, first guess at the structure, which DFT may not use (41 atoms): 14 s on 4 vCPUs (Intel Xeon).", "The learned potential PET-OMat, screening and relaxations of candidate slabs, 4 runs: from 2.0 min (at most 96 atoms, 1 face) to 17 min (at most 173 atoms, 7 faces) on 16 vCPUs (AMD EPYC), summing to 34 min.", "r²SCAN relaxation in a fixed cell, 3 runs (spin-polarised, cell with vacuum): from 2.0 min (41 atoms, 40 k-points, 5 steps) to 4.8 min (82 atoms, 30 k-points, 6 steps) on 16 vCPUs (AMD EPYC), summing to 11 min.", "r²SCAN single point, 6 runs (spin-polarised): from 1.7 min (41 atoms, 90 k-points, cell with vacuum) to 7.6 min (82 atoms, 60 k-points, cell with vacuum) on 16 vCPUs (AMD EPYC), summing to 30 min.", "Together these used 20 vCPU-hours.", "These runs were for 3 cuts of its faces together."]}}